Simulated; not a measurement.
{"formula": "CuAg2Au9", "space_group": "P4/mmm", "property": "plasma frequency and Fermi velocity", "method": {"name": "r²SCAN", "program": "The DFT code and BoltzTraP2 26.3.1", "known_error": "In our tests on 28 metals, its plasma frequencies missed the measured ones by 13% in the median and were mostly too high, most of all in the magnets Fe and FeSn, at 1.7 and 2.6 times the measured."}, "notes": ["BoltzTraP2 interpolated the bands from 4416 irreducible k-points. The sums over the Fermi surface are at 300 K, without spin–orbit coupling. The plasma frequency is Drude's, unscreened. All electrons are taken to have one mean free path λ, which isn't calculated. Correlations that make electrons heavier are left out."], "structure": {"cell": {"a": 4.081, "c": 12.235}, "sites": [["Cu", "1a", 0, 0, 0], ["Ag", "2g", 0, 0, 0.3298], ["Au", "1c", 0.5, 0.5, 0], ["Au", "2e", 0, 0.5, 0.5], ["Au", "2h", 0.5, 0.5, 0.3296], ["Au", "4i", 0, 0.5, 0.159]], "relaxed_in": "r²SCAN", "starting_structure": "a calculated one from the Alexandria database"}, "values": {"plasma_frequency_eV": 7.72, "rms_fermi_velocity_1e5_m_per_s": 12.0, "resistivity_times_mean_free_path_1e-16_ohm_m2": 10.3, "lowest_plasma_frequency_eV": 7.71, "highest_plasma_frequency_eV": 7.73, "resistivity_times_mean_free_path_along_best_axis_1e-16_ohm_m2": 10.3, "resistivity_times_mean_free_path_along_worst_axis_1e-16_ohm_m2": 10.3}, "ground_state": {"method": "r²SCAN", "program": "dft", "energy_above_hull_meV_per_atom": 9, "magnetic_order": "none"}, "notes_on_the_results": {"notes": ["The plasma frequency is 7.71 eV in the ab plane and 7.73 along c, with a root mean square of 7.72. On their own k-mesh, these sums have 0.27 states per eV and atom at the Fermi level."]}, "run_times": {"this_property": ["r²SCAN single point with band energies (12 atoms, 256 k-points, bands at 50 k-points): 26 s on 4 vCPUs (Intel Xeon).", "r²SCAN single point with band energies, 18 runs (12 atoms, 256 k-points): from 9 s (bands at 112 k-points) to 76 s (bands at 320 k-points) on 16 vCPUs, summing to 9.3 min.", "BoltzTraP2, band interpolation and Boltzmann transport, 5 runs (12 atoms, 9 bands): from 21 s (270 irreducible k-points) to 48 s (1,656 irreducible k-points) on 4 vCPUs (AMD EPYC), summing to 2.4 min.", "BoltzTraP2, band interpolation and Boltzmann transport (12 atoms, 9 bands, 4,416 irreducible k-points): 96 s on 32 vCPUs (AMD EPYC).", "Together these used 3.5 vCPU-hours."]}}